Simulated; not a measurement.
{"formula": "NiMnO3", "space_group": "R-3", "property": "relaxed structure and formation energy", "method": {"name": "r²SCAN+U (U = 2.4 eV on Ni and 1.7 eV on Mn)", "program": "dft", "known_error": "On oxides and halides with a U in our tests, it missed measured formation enthalpies by 0.03 eV per atom and volumes by 1% on average. Its competing phases and elements may have used one too. Put on one zero, their energies agreed within 0.13 meV per atom in nine of ten, but about one magnetic run in fifty ended in another state."}, "notes": ["A learned potential took the relaxation's first steps, and DFT finished it. No distortion of lower symmetry was looked for, except any that an order of spins or orbitals brings, so the crystal may be unstable against one.", "The hull is built from a list of measured and predicted phases of these elements, in the same method. Most of those were relaxed by a learned potential and then loosely by DFT, which in a few left the potential's cell as it was.", "The energies of the metals with a U, and of O₂, F₂ and Cl₂, each have a shift that is fitted to measured formation enthalpies.", "The formation energy is relative to Ni's fitted energy, Mn's fitted energy and O₂'s fitted energy.", "In our tests on oxides, the gap in r²SCAN with a U missed measured ones by 0.5 eV on average, and was about as often too wide as too narrow.", "r²SCAN+U can choose the wrong magnetic order, or give one to a crystal that really has none."], "structure": {"cell": {"a": 4.908, "c": 13.618}, "sites": [["Ni", "6c", 0, 0, 0.1441], ["Mn", "6c", 0, 0, 0.3433], ["O", "18f", 0.0192, 0.3148, 0.2554]], "relaxed_in": "r²SCAN+U (U = 2.4 eV on Ni and 1.7 eV on Mn)", "before_relaxation": {"source": "a calculated one from the Materials Project", "space_group": "R-3", "cell": {"a": 4.91, "c": 13.581}, "sites": [["Ni", "6c", 0, 0, 0.1473], ["Mn", "6c", 0, 0, 0.3429], ["O", "18f", 0.0163, 0.3156, 0.2547]]}}, "values": {"formation_energy_eV_per_atom": -1.655, "energy_above_hull_meV_per_atom": 0, "band_gap_eV": 2.22, "gap_is_direct": false, "least_direct_gap_eV": 2.44, "density_g_per_cm3": 5.67, "volume_Å3_per_atom": 9.47, "magnetic_order": "ferrimagnetic", "kind_of_order_is_decided_in_this_method": true, "net_moment_μB_per_formula_unit": 1.0, "dimensions_of_bonding": 3, "is_polar": false, "nearest_neighbours_Å": {"Mn–O": 1.88, "Ni–O": 1.99}, "neighbours": {"Ni": "6 O (3 at 1.99 and 3 at 2.13 Å) [NiO₆ octahedron, angles 75 to 101°]", "Mn": "6 O (3 at 1.88 and 3 at 1.92 Å) [MnO₆ octahedron, angles 83 to 98°]", "O": "2 Mn at 1.88 and 1.92 Å and 2 Ni at 1.99 and 2.13 Å"}, "shortest_distances_of_other_pairs_Å": {"Ni–Mn": 2.71, "Mn–Mn": 2.85, "Ni–Ni": 2.9}, "lowest_mixture_of_other_formulas": [{"formula": "Ni2Mn3O8", "space_group": "C2/m", "share_of_atoms": 0.812, "formation_energy_eV_per_atom": -1.668, "structure_is_from": "OQMD"}, {"formula": "Ni6MnO8", "space_group": "Fm-3m", "share_of_atoms": 0.188, "formation_energy_eV_per_atom": -1.372, "structure_is_from": "the Materials Project"}], "energy_above_that_mixture_meV_per_atom": -43}, "measured": ["The measured magnetic order is ferrimagnetic, by neutron diffraction (quoted by Mathieu et al., arXiv:1210.4368, 2012).", "The measured Curie temperature is 437 K (quoted by Mahalakshmi et al., Journal of Ovonic Research, 2025).", "A real order can be non-collinear, or repeat over a longer distance than any of the few arrangements that are calculated.", "Measured on NiMnO3 (rhombohedral, R-3): band gap 2.2 eV (nanostructure, UV-visible absorption).", "Measured: saturation moment per atom 0.152 μB (0 K).", "Measured: saturation moment per atom 0.088 μB (298 K, room temperature, not ground state)."], "notes_on_the_results": {"notes": ["Through its 6 O, Ni shares a face with 1 Mn, edges with 3 Ni, and corners with 9 Mn. Through its 6 O, Mn shares a face with 1 Ni, edges with 3 Mn, and corners with 9 Ni.", "Learned potentials relaxed some other structures of this formula and put them higher, and DFT didn't calculate them. The nearest is in space group C2/m, and is estimated to lie about 240 meV per atom higher.", "The relaxed crystal is itself among the listed phases, one from the Materials Project, and the Materials Project or the COD lists a sample in its space group.", "Occupations of the d shells' natural orbitals, out of 1 for each spin, with U = 1.7 eV on Mn and 2.4 eV on Ni: Ni, majority 1.00 × 2, 0.99 × 3 and minority 0.99 × 3, 0.16 × 2; Mn, majority 0.99 × 3, 0.48 × 2 and minority 0.33 × 2, 0.13 × 2, 0.12.", "The band gap runs from the top of the valence bands at a point near k = (0.52, −0.46, 0.15) in the minority spin to the bottom of the conduction bands at a point near k = (0.62, −0.38, 0.33) in the other. At their nearest, the two edges' k-points lie 0.25 Å⁻¹ apart. The least direct gap within one spin lies at a point near k = (0.38, −0.29, 0.67). Here k is in the reciprocal axes of the conventional cell."]}, "run_times": {"relaxation_and_ground_state": ["r²SCAN+U single point, 15 runs: from 5 s (10 atoms, 100 k-points, spin-polarised, light settings) to 15 s (10 atoms, 432 k-points, spin-polarised) on 4 vCPUs (AMD EPYC), summing to 2.1 min.", "r²SCAN+U single point, 8 runs (20 atoms, 64 k-points, spin-polarised, light settings): 5 to 9 s each on 16 vCPUs (AMD EPYC), summing to 61 s.", "r²SCAN+U relaxation, 2 runs (10 atoms, 100 k-points, spin-polarised): 8 s (5 steps) and 8 s (6 steps) on 16 vCPUs (AMD EPYC).", "r²SCAN+U single point with band energies, 3 runs (10 atoms, 432 k-points, spin-polarised): from 7 s (bands at 19 k-points) to 10 s (bands at 114 k-points) on 16 vCPUs (AMD EPYC), summing to 27 s.", "Together these used 36 vCPU-minutes."]}}